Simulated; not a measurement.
{"formula": "Li2W2O7", "space_group": "P-1", "property": "point defect", "of": {"defect": "Ta on W's site", "site": ["W", "2i", 0.1873, 0.9507, 0.8354]}, "method": {"name": "HSE06 supercell at one k-point, with the atoms held where r²SCAN left them after a search in PBEsol, and corrected for its size", "program": "VASP 6.6.1, with our DFT code for the band gap and the permittivities, and pydefect 0.10.1 for the correction"}, "notes": ["Where Ta has a partly filled d or f shell, its levels are less sure, since its structures and spins come from semilocal functionals, and a hybrid too can misplace such a shell.", "This Ta has no valence electron left to give once the defect's charge is −1, so at +1 the further holes are on the host's atoms. Only the nearest neighbours are listed, so longer bonds may be left out.", "The remaining notes are on the crystal's structure and ground state.", "In a wide-gap oxide of Ti, V, Nb, Ta, Mo or W, the gap in r²SCAN is typically 0 to 15% below the measured edge of absorption, by our tests."], "caution": "Some of these results are doubtful; see the notes after them.", "structure": {"cell": {"a": 5.06, "b": 7.049, "c": 8.33, "alpha": 69.66, "beta": 77.44, "gamma": 84.82}, "sites": [["Li", "2i", 0.3093, 0.2394, 0.4046], ["Li", "2i", 0.1409, 0.5024, 0.7666], ["W", "2i", 0.1873, 0.9507, 0.8354], ["W", "2i", 0.3017, 0.7466, 0.3221], ["O", "2i", 0.0497, 0.1063, 0.6323], ["O", "2i", 0.0799, 0.7118, 0.8679], ["O", "2i", 0.1801, 0.9144, 0.0749], ["O", "2i", 0.1789, 0.5217, 0.3201], ["O", "2i", 0.3553, 0.6868, 0.5362], ["O", "2i", 0.3529, 0.2522, 0.7999], ["O", "2i", 0.4607, 0.0623, 0.266]], "relaxed_in": "r²SCAN", "starting_structure": "a calculated one from the Materials Project"}, "values": {"host_band_gap_eV": 5.11, "stable_charges": [2, 1, -1], "transition_levels": [{"charges": "+2/+1", "above_valence_band_eV": 0.74, "below_conduction_band_eV": 4.37}, {"charges": "+1/-1", "above_valence_band_eV": 1.47, "below_conduction_band_eV": 3.64}]}, "ground_state": {"method": "r²SCAN", "program": "our DFT code", "energy_above_hull_meV_per_atom": 0, "magnetic_order": "none"}, "notes_on_the_results": {"notes": ["Charges from +3 to −1 were calculated, in a supercell of 88 atoms whose images lie 9.6 Å apart. There, at one mean-value k-point, away from Γ, VASP relaxed 19 defect structures with PBEsol, and then, with r²SCAN, the best at each charge that the defect held. A relaxation stops, often at its first step in the second functional, once it is predicted to gain under 4 meV more in the first or 8 meV in the second, and that gain is counted. One that runs out of steps may have up to 50 meV left. The size correction (after Kumagai and Oba) uses a static permittivity of 5.9 to 11.6 by axis. Of two sites it is on the one that is lowest at a charge of −1, by 0.33 eV in PBEsol. Its other charges were started only there, and on another site its levels may differ.", "VASP then ran HSE06 on four of the defect's structures and on the perfect cell, with the atoms held. Those are the states that were stable in r²SCAN or might become so, with any other spin that lay lowest in PBEsol but that neither of the two could hold, and the hybrid hasn't tested any other charge. The valence-band top is the perfect cell's highest level, moved by r²SCAN's step from its k-point to the true top, and the gap of 5.1 eV is HSE06's by our DFT code. These values leave out spin–orbit coupling, which narrows the ground state's gap by 0.03 eV.", "As the Fermi level rises through the gap, the defect's charge goes from +2 to +1, then −1. (+2/+1) lies 0.74 eV above the valence-band top and 4.37 eV below the conduction-band bottom. (+1/−1) lies 1.47 eV above the valence-band top and 3.64 eV below the conduction-band bottom. It takes more than one electron at once (negative U), and there the charge 0 lies 0.19 eV higher.", "Counting from the valence-band top, the study from r²SCAN's energies, in the same gap, has (+2/+1) at 0.72 eV; (+1/−1) at 1.34 eV.", "At a charge of −1, it has 5 O at 1.78 to 2.16 Å, where W had 5 O at 1.73 to 2.12 Å. At a charge of +1, it has 6 O at 1.93 to 2.03 Å, where W had 5 O at 1.73 to 2.12 Å, and lies 0.3 Å off the site, and 2 O atoms have moved 0.7 to 0.9 Å off their sites, and two O have formed a bond of 1.52 Å. At a charge of +2, with one unpaired electron and 94% of the atoms' spin on two O, it has 6 O at 1.89 to 2.19 Å, where W had 5 O at 1.73 to 2.12 Å, and lies 0.4 Å off the site, and one O atom has moved 1.1 Å off its site, and two O have formed a bond of 1.35 Å.", "At a charge of 0, HSE06 leaves a force of 1.1 eV/Å, net of any in the perfect cell, on an atom of a localised state that misses being stable by 0.19 eV, so that state might gain up to some tenths of an eV by relaxing.", "In the study in r²SCAN, the last hole at a charge of +2 is bound hardly more deeply, if at all, than one that traps itself in the perfect crystal, which gains 0.91 eV with its self-interaction avoided. So it may belong or pass to the host, and that charge may not be stable. In such a compound of W, HSE06's gap may be too wide as well as too narrow, and the levels' depths err with it.", "The remaining notes are on the crystal's structure and ground state.", "The crystal's relaxation moved far from the starting structure."], "on_the_method": {"known_error": "Only two deep acceptors' levels were checked, which were 0.06 and 0.13 eV deeper than measured."}}, "run_times": {"this_property": ["Our DFT code, r²SCAN single point (22 atoms, 45 k-points): 18 s on 4 vCPUs (AMD EPYC).", "Our DFT code, HSE06 single point with band energies (22 atoms, 24 k-points, bands at 4 k-points): 87 s on 16 vCPUs (AMD EPYC).", "Our DFT code, r²SCAN single point with band energies (22 atoms, 72 k-points, bands at 4 k-points): 10 s on 16 vCPUs (AMD EPYC).", "Our DFT code, r²SCAN DFPT Γ-point phonons, permittivity and Born charges with their ground state (22 atoms, 45 k-points, further k-points of its own for the field's response): 45 s on 16 vCPUs (AMD EPYC).", "pydefect, finite-size charge corrections, 23 runs: 2 to 4 s each on 4 vCPUs (AMD EPYC), summing to 65 s.", "Its runs, timed or not, include those on the perfect crystal, and the semilocal search for the defect's structures."]}}